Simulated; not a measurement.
{"material": "amorphous SiO₂/largely crystalline HfO₂ with an oxide layer of 75% Dy and 25% Sr", "family": "dipole layers between amorphous silica and largely crystalline hafnia", "design": {"dopant": "Dy", "codopant": "Sr", "share": 25}, "added_cations_1e14_per_cm2": {"Dy": 5.44, "Sr": 1.81}, "method": "Learned potentials made this structure. NEP89 quenched the two films, and PET-MAD relaxed them, and then, with every mass set to 25 u, melted the middle of the stack at 5000 K, held it at 3200 K for 4.5 ps, cooled it to 1400 K in 9 ps and then to 100 K, and relaxed it. r²SCAN in our DFT code at 500 eV (PAW, Γ point, dipole correction) then relaxed it for up to 12 steps, towards 0.12 eV/Å. Atoms tagged 0 stayed where the potentials put them, and those tagged 2 moved as one body. The undoped stacks' and crystalline oxides' values were calculated beforehand in our DFT code, with the same PAW files. A threshold shift is the vacuum step of a blank, which is the same stack with a layer of HfO₂, less this stack's. The learned potential is poor for open 4f shells, so it melted Y in place of Dy, and only the DFT relaxation tells the two apart. There Dy is trivalent, with its 4f electrons held in the core, so their levels are left out of the gap.", "check_against_measurements": "This method missed its check: for six elements, differences between mean shifts were 0.32 V off, where 0.25 was allowed and predicting no change gives 0.44. That supports a large change's direction, and not its size. The other quantities are unchecked. Measured with Dy alone, in other stacks: about −0.25 V from a 1 nm cap, of which an unknown share reached the interface (Van Elshocht et al., Journal of Vacuum Science and Technology B 27, 209, 2009). Measured with Sr alone, in other stacks: the most negative of five caps of unknown dose (Kirsch et al., Applied Physics Letters, 2008), whose shifts were 0.25 to 0.6 V in size (Sivasubramani et al., VLSI Symposium 2007).", "limits": "There is no silicon channel, gate metal or fixed charge, and the layer was put at the interface by hand. The potentials have no explicit long-range electrostatics. PET-MAD's energies favour large dipoles more than r²SCAN's do, so it probably exaggerates differences between layers. The slab's free faces can set its gap. The melt's height is fixed by an assumed volume for each oxide, which the added thickness mostly repeats.", "note": "This is one small glass. Its step scatters from glass to glass by 0.6 to 1.2 V, depending on the layer, so only the mean of many is a prediction. A state's shares are as our DFT code divides it among the atoms, and another division would give other shares.", "caution": "Some of these results are doubtful; see the notes after them.", "zero_of_the_shifts": "The blank only adds HfO₂ to HfO₂, which should shift nothing, yet its vacuum step lies 0.26 ± 0.05 V from that of the stack with no layer, for an unknown cause. So the zero of these shifts is unsure by about that much, and those from the blank were mostly more negative than the measured ones.", "threshold_shift_of_all_cells_V": {"mean": -0.654, "standard_error": 0.077, "cells": 128, "mean_from_the_stack_with_no_layer": -0.39}, "r2SCAN": {"vacuum_step_hafnia_less_silica_eV": -0.176, "slab_gap_eV": 3.974, "highest_filled_state_shares": {"O": 0.95, "Si": 0.0, "Hf": 0.04, "Dy": 0.0, "Sr": 0.0}, "lowest_empty_state_shares": {"O": 0.51, "Si": 0.01, "Hf": 0.35, "Dy": 0.13, "Sr": 0.0}, "threshold_shift_V": -0.278, "largest_force_left_eV_per_angstrom": 0.68, "dopants": {"Dy": {"effective_coordination_number": 5.25, "oxygen_bond_angstrom": 2.264, "share_of_its_oxygens_on_Si": 0.42, "share_of_its_oxygens_on_Hf": 0.79}, "Sr": {"effective_coordination_number": 5.14, "oxygen_bond_angstrom": 2.502, "share_of_its_oxygens_on_Si": 0.82, "share_of_its_oxygens_on_Hf": 0.45}}, "Si_O_Si_bridges": 41, "oxygens_on_one_Si": 14, "O_O_bonds": 0}, "structure_from_the_learned_potentials": {"cell_angstrom": [10.5, 10.5, 30.0], "elements": "O O Si Si Si O O O Si O O Si O O Si O Si O Si Si O O O O O Si O Si O O O O Si O Si Si O O Si O O O O Si O O O O O O Si O O Si O O O O O O Si O Si O Si Si O O O Si Si O O O O O O O Hf O O Hf O Hf O Hf Hf O Hf O Hf Hf O O Hf O O O Hf O O O O O O Hf O O Hf O O Hf O O Hf O Hf O Hf O Hf Hf Hf O Hf O Hf O O O Hf O O O O O O O O O Hf O O Hf Dy O Dy Dy O O Sr O Dy O O O Dy O Sr Dy O O O", "tags": "1110001110011001101110100001111000000010001001111010111100111110101110002211112111212211122112112221222112211121111121111221221112121211221111121111111111111111111", "positions_angstrom": [[6.79, 9.262, 10.777], [9.478, 1.461, 16.874], [1.08, 6.12, 11.489], [5.177, 0.056, 7.199], [10.236, 8.836, 7.585], [8.065, 0.122, 8.898], [1.943, 3.334, 14.49], [2.685, 9.458, 10.281], [7.467, 9.478, 16.622], [1.141, 4.42, 7.979], [4.697, 5.555, 6.019], [1.662, 4.897, 14.026], [6.121, 1.134, 10.973], [2.021, 5.082, 5.614], [1.091, 3.98, 6.412], [2.169, 7.224, 11.988], [7.842, 9.479, 12.014], [6.965, 6.523, 7.162], [10.339, 10.005, 10.593], [4.76, 4.69, 9.801], [1.193, 6.213, 9.877], [5.476, 10.496, 8.762], [8.319, 6.849, 9.599], [4.266, 1.364, 6.8], [8.49, 2.088, 7.17], [3.159, 6.142, 6.144], [2.283, 10.496, 5.829], [6.659, 0.063, 9.841], [1.465, 4.812, 12.393], [3.415, 1.442, 10.678], [4.987, 5.88, 10.867], [9.384, 10.019, 6.789], [2.674, 8.983, 6.342], [4.204, 9.258, 6.92], [2.622, 1.268, 6.813], [8.585, 3.684, 6.826], [8.774, 4.814, 8.006], [2.877, 6.382, 7.732], [2.365, 0.518, 9.888], [6.706, 0.15, 6.593], [2.934, 7.616, 5.461], [1.292, 8.655, 7.174], [0.6, 9.136, 11.737], [8.154, 0.487, 7.32], [1.854, 2.555, 6.234], [8.506, 8.024, 12.134], [3.17, 4.567, 9.563], [7.768, 8.782, 20.96], [5.775, 4.633, 13.249], [9.471, 7.399, 7.392], [4.81, 2.051, 11.299], [7.084, 4.106, 6.235], [7.405, 5.695, 11.708], [6.953, 4.487, 14.503], [0.857, 0.815, 10.516], [7.343, 10.136, 13.371], [10.009, 3.853, 5.98], [5.543, 4.683, 8.382], [2.986, 9.593, 12.951], [9.992, 6.157, 11.668], [8.546, 6.689, 11.206], [8.993, 10.492, 11.355], [2.221, 8.834, 11.779], [2.164, 1.002, 8.372], [5.892, 6.012, 12.234], [2.068, 5.464, 8.795], [7.645, 3.05, 14.455], [5.252, 3.366, 10.528], [3.137, 5.528, 14.376], [8.352, 6.4, 8.025], [6.032, 5.204, 6.909], [10.206, 9.215, 9.166], [9.367, 3.234, 22.895], [1.861, 10.095, 22.276], [9.73, 3.371, 18.826], [1.781, 1.102, 17.174], [7.834, 5.801, 14.563], [1.969, 1.598, 20.804], [3.303, 8.495, 22.724], [7.499, 0.92, 20.491], [7.522, 4.374, 20.703], [0.305, 10.349, 16.54], [9.945, 8.578, 24.539], [5.993, 3.589, 21.842], [1.891, 1.5, 24.201], [3.072, 1.458, 22.538], [8.896, 8.486, 19.4], [4.987, 5.556, 21.644], [4.195, 3.678, 14.416], [4.12, 3.277, 22.691], [8.678, 1.316, 22.69], [0.655, 10.42, 20.612], [0.127, 8.49, 20.586], [6.802, 4.651, 23.435], [6.0, 10.402, 21.474], [2.292, 4.984, 20.625], [9.758, 6.928, 22.654], [7.204, 7.641, 24.466], [5.929, 6.515, 23.514], [4.399, 2.881, 18.363], [9.872, 10.07, 22.4], [1.496, 3.45, 22.401], [1.972, 8.546, 24.354], [6.782, 2.07, 22.69], [7.126, 2.346, 17.977], [0.618, 6.821, 24.114], [1.715, 6.71, 22.416], [4.433, 0.186, 17.995], [5.98, 7.201, 20.536], [2.274, 7.009, 18.574], [1.884, 4.926, 24.424], [3.145, 1.379, 19.064], [0.65, 8.339, 16.308], [6.917, 8.025, 16.189], [8.628, 1.488, 18.883], [6.608, 0.212, 15.989], [8.711, 5.138, 22.656], [8.402, 5.518, 17.177], [0.681, 3.337, 20.495], [5.74, 4.536, 15.691], [1.242, 6.831, 20.32], [3.015, 5.071, 22.715], [0.503, 3.283, 24.095], [4.944, 6.438, 18.89], [8.374, 8.438, 23.061], [9.887, 1.318, 24.383], [3.718, 8.628, 18.73], [10.107, 5.077, 20.876], [10.018, 10.273, 18.836], [7.371, 10.231, 23.059], [5.486, 1.654, 17.141], [9.908, 5.109, 24.436], [5.354, 9.034, 19.881], [5.388, 8.286, 22.277], [7.391, 6.678, 22.064], [3.061, 7.938, 20.777], [3.933, 6.662, 23.776], [4.299, 10.419, 22.962], [7.473, 6.888, 19.149], [0.18, 0.66, 14.709], [8.773, 5.177, 19.153], [9.945, 1.659, 20.806], [4.021, 8.04, 16.765], [0.679, 10.168, 23.989], [2.242, 6.864, 16.273], [0.54, 5.733, 14.845], [3.37, 4.809, 18.733], [6.276, 6.251, 17.111], [10.042, 6.759, 18.94], [5.592, 7.321, 13.028], [5.075, 9.121, 14.332], [4.321, 2.364, 12.82], [8.453, 1.069, 14.74], [8.901, 9.464, 15.852], [4.545, 1.317, 20.765], [1.822, 3.078, 18.872], [9.27, 6.955, 15.616], [4.421, 2.13, 15.542], [1.86, 1.26, 13.121], [0.89, 3.043, 16.861], [2.27, 4.781, 16.924], [2.276, 9.986, 19.319], [7.672, 9.694, 18.197]]}, "structure_after_r2SCAN": {"cell_angstrom": [10.5, 10.5, 30.0], "elements": "O O Si Si Si O O O Si O O Si O O Si O Si O Si Si O O O O O Si O Si O O O O Si O Si Si O O Si O O O O Si O O O O O O Si O O Si O O O O O O Si O Si O Si Si O O O Si Si O O O O O O O Hf O O Hf O Hf O Hf Hf O Hf O Hf Hf O O Hf O O O Hf O O O O O O Hf O O Hf O O Hf O O Hf O Hf O Hf O Hf Hf Hf O Hf O Hf O O O Hf O O O O O O O O O Hf O O Hf Dy O Dy Dy O O Sr O Dy O O O Dy O Sr Dy O O O", "tags": "1110001110011001101110100001111000000010001001111010111100111110101110002211112111212211122112112221222112211121111121111221221112121211221111121111111111111111111", "positions_angstrom": [[6.836, 9.172, 10.688], [9.857, 1.028, 16.605], [1.081, 5.956, 11.423], [5.177, 0.056, 7.199], [10.236, 8.836, 7.585], [8.065, 0.122, 8.898], [2.013, 2.986, 14.32], [2.696, 9.291, 10.154], [7.869, 9.049, 16.34], [1.141, 4.42, 7.979], [4.697, 5.555, 6.019], [1.813, 4.514, 13.766], [6.21, 1.065, 10.996], [2.021, 5.082, 5.614], [1.091, 3.98, 6.412], [2.217, 7.012, 11.915], [7.878, 9.32, 11.936], [6.965, 6.523, 7.162], [10.422, 9.893, 10.623], [4.756, 4.605, 9.799], [1.121, 6.197, 9.821], [5.476, 10.496, 8.762], [8.352, 6.812, 9.595], [4.266, 1.364, 6.8], [8.49, 2.088, 7.17], [3.159, 6.142, 6.144], [2.283, 10.496, 5.829], [6.676, 0.024, 9.828], [1.455, 4.549, 12.173], [3.511, 1.223, 10.66], [5.007, 5.704, 10.94], [9.384, 10.019, 6.789], [2.674, 8.983, 6.342], [4.204, 9.258, 6.92], [2.622, 1.268, 6.813], [8.585, 3.684, 6.826], [8.774, 4.814, 8.006], [2.877, 6.382, 7.732], [2.419, 0.384, 9.841], [6.706, 0.15, 6.593], [2.934, 7.616, 5.461], [1.292, 8.655, 7.174], [0.696, 8.958, 11.699], [8.154, 0.487, 7.32], [1.854, 2.555, 6.234], [8.5, 7.859, 12.093], [3.159, 4.575, 9.568], [8.107, 8.228, 20.611], [5.933, 4.316, 13.202], [9.471, 7.399, 7.392], [4.859, 1.945, 11.295], [7.084, 4.106, 6.235], [7.441, 5.487, 11.592], [7.224, 4.083, 14.303], [0.946, 0.689, 10.544], [7.37, 9.938, 13.294], [10.009, 3.853, 5.98], [5.543, 4.683, 8.382], [3.172, 9.331, 12.8], [10.008, 6.007, 11.688], [8.567, 6.528, 11.183], [9.077, 10.346, 11.398], [2.315, 8.62, 11.671], [2.164, 1.002, 8.372], [5.973, 5.737, 12.271], [2.068, 5.464, 8.795], [7.931, 2.657, 14.224], [5.2, 3.198, 10.379], [3.273, 5.205, 13.965], [8.352, 6.4, 8.025], [6.032, 5.204, 6.909], [10.206, 9.215, 9.166], [9.704, 2.676, 22.533], [2.198, 9.536, 21.914], [10.137, 2.886, 18.45], [2.155, 0.636, 16.88], [8.132, 5.382, 14.264], [2.314, 1.082, 20.398], [3.64, 7.937, 22.363], [7.88, 0.371, 20.184], [7.87, 3.811, 20.347], [0.67, 9.856, 16.254], [10.282, 8.02, 24.178], [6.329, 3.02, 21.494], [2.229, 0.942, 23.839], [3.41, 0.9, 22.176], [9.25, 7.934, 19.069], [5.334, 4.996, 21.264], [4.35, 3.45, 14.627], [4.458, 2.718, 22.329], [9.015, 0.757, 22.328], [1.006, 9.877, 20.25], [0.486, 7.939, 20.217], [7.139, 4.093, 23.074], [6.337, 9.878, 21.14], [2.643, 4.434, 20.276], [10.095, 6.37, 22.292], [7.541, 7.083, 24.104], [6.266, 5.956, 23.153], [4.823, 2.357, 18.218], [10.209, 9.511, 22.038], [1.833, 2.892, 22.04], [2.31, 7.988, 23.993], [7.11, 1.505, 22.349], [7.534, 1.945, 17.753], [0.955, 6.263, 23.753], [2.052, 6.152, 22.054], [4.802, -0.306, 17.647], [6.339, 6.684, 20.216], [2.589, 6.336, 18.179], [2.221, 4.367, 24.062], [3.471, 0.872, 18.677], [1.121, 7.912, 15.983], [7.302, 7.638, 15.836], [9.01, 0.99, 18.59], [7.049, -0.158, 15.817], [9.048, 4.58, 22.294], [8.679, 5.061, 16.836], [1.06, 2.84, 20.109], [6.12, 4.12, 15.604], [1.553, 6.25, 19.955], [3.352, 4.513, 22.354], [0.84, 2.725, 23.734], [5.246, 6.023, 18.599], [8.711, 7.88, 22.699], [10.224, 0.76, 24.021], [4.072, 8.096, 18.445], [10.455, 4.555, 20.507], [10.394, 9.739, 18.472], [7.708, 9.673, 22.697], [5.885, 1.224, 16.914], [10.245, 4.55, 24.074], [5.698, 8.527, 19.543], [5.725, 7.728, 21.916], [7.732, 6.125, 21.71], [3.374, 7.388, 20.401], [4.27, 6.103, 23.414], [4.636, 9.861, 22.601], [7.799, 6.371, 18.806], [0.524, 0.308, 14.495], [9.066, 4.619, 18.769], [10.314, 1.145, 20.421], [4.449, 7.509, 16.475], [1.016, 9.61, 23.627], [2.659, 6.388, 15.929], [0.799, 5.277, 14.779], [3.84, 4.294, 18.432], [6.538, 5.952, 16.814], [10.363, 6.203, 18.566], [5.714, 7.006, 13.139], [5.24, 8.938, 14.263], [4.359, 2.256, 12.786], [8.8, 0.714, 14.497], [9.305, 9.028, 15.581], [4.882, 0.758, 20.45], [2.204, 2.679, 18.443], [9.54, 6.51, 15.355], [4.762, 1.648, 15.353], [2.138, 1.031, 12.944], [1.194, 2.508, 16.499], [3.311, 4.126, 16.324], [2.628, 9.449, 18.96], [8.05, 9.186, 17.92]]}, "notes_on_the_results": {"known_limit": "Where our DFT code holds a lanthanide's 4f shell in the core, it uses pslibrary's PAW files with an added f projector. That projector was set by agreement with VASP, so a repeat in VASP isn't wholly independent. "}, "run_times": ["melt and quench of 2 cells with the learned potential PET-MAD, 64 runs (163 atoms): 3,008 to 5,317 s each on 4 vCPUs (AMD EPYC, Intel Xeon).", "r²SCAN relaxation in our DFT code, 128 runs (163 atoms): 132 to 800 s each on 16 vCPUs (AMD EPYC, Intel Xeon).", "HSE06 single point in our DFT code, 4 runs (163 atoms): 485 to 1,202 s each on 16 vCPUs (AMD EPYC, Intel Xeon)."]}